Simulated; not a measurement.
{"formula": "In6Sn2Bi", "space_group": "C2/c", "property": "Mössbauer parameters", "of": {"nucleus": "119Sn"}, "method": {"name": "r²SCAN", "program": "dft", "known_error": "In our tests its isomer shifts missed 27 measured ones by 0.12 mm/s on average, and its splittings were typically a quarter off, and too large for tin(II)."}, "notes": ["The parameters are for atoms at rest. Velocities are for the γ ray of 23.87 keV. The splitting has the sign of eQVzz, for the excited level's tabulated quadrupole moment Q of −132 mb (Stone, IAEA, INDC(NDS)-0833, 2021).", "The isomer shift is against CaSnO₃ or SnO₂, from the density at the nucleus by a straight line that is fitted to the measured shifts of 27 sites. How well it ranks similar crystals hasn't been tested.", "Spin–orbit coupling is left out, which can move the gradients at and beside In, Sn and Bi. In our tests it moved some heavy elements' by next to nothing, and Bi's in Bi₂Se₃ by over half.", "The remaining notes are on the crystal's structure and ground state.", "r²SCAN puts grey tin, the reference for Sn, about 0.1 eV per atom too far below white tin, the metal (against the real difference in Mehl et al., arXiv:2010.07168). So a metal's formation energy can be about 0.1 eV too high for each Sn atom, as our fit to measured intermetallics also finds, with a wide scatter. That changes its energy above the hull only where elemental Sn is a competing phase."], "caution": "The crystal's structure or ground state is in some doubt; see the notes after the results.", "structure": {"cell": {"a": 13.873, "b": 12.024, "c": 6.881, "beta": 118.12}, "sites": [["In", "8f", 0.0416, 0.158, 0.5023], ["In", "8f", 0.1986, 0.309, 0.1665], ["In", "8f", 0.1548, 0.3899, 0.5274], ["Sn", "8f", 0.1624, 0.0626, 1.0025], ["Bi", "4e", 0, 0.5869, 0.25]], "relaxed_in": "r²SCAN", "starting_structure": "a calculated one from the Alexandria database"}, "values": {"sites": {"Sn": {"isomer_shift_mm_per_s": 2.59, "quadrupole_splitting_mm_per_s": 0.48, "Vzz_1e21_V_per_m2": -5.41, "asymmetry": 0.67, "Vzz_axis": "at 59° to its shortest bond (to In)"}}}, "ground_state": {"method": "r²SCAN", "program": "dft", "energy_above_hull_meV_per_atom": 67, "magnetic_order": "none"}, "notes_on_the_results": {"notes": ["At Sn, a coarser mesh of k-points changes the quadrupole splitting by 0.03 mm/s.", "By Löwdin's projections, Sn's valence shell holds 1.49 s and 2.44 p electrons, of which the p orbital along the axis of Vzz holds 0.86 electrons, and the two across it 0.79 each on average. These counts move charge from anions to cations, so they compare only between sites with like neighbours, and to about 0.03 electron. In our tests an imbalance of under 0.2 electron followed the gradient poorly. In a few test crystals an s electron was worth about +3.6 mm/s of shift, and a p electron −0.4.", "The remaining notes are on the crystal's structure and ground state.", "The crystal's relaxation moved far from the starting structure."]}, "run_times": {"this_property": ["r²SCAN single point with electric field gradients, 2 runs (18 atoms): 38 s (160 k-points) and 62 s (384 k-points) on 16 vCPUs (Intel Xeon).", "r²SCAN single point (18 atoms, 160 k-points): 52 s on 16 vCPUs (Intel Xeon).", "Together these used 41 vCPU-minutes."]}}